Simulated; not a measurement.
{"formula": "CaMo2O(PO4)2", "space_group": "Pnma", "property": "electric field gradients and quadrupole couplings", "method": {"name": "r²SCAN+U (U = 2.7 eV on Mo)", "program": "dft", "known_error": "In our tests on 74 crystals, none a known magnet or with a U, 83 quadrupole couplings lay typically 10% from the measured ones, but small ones can be far off, and in four salts with nearly degenerate d orbitals Fe's Mössbauer splittings were mostly 1.6 to 3 times too large."}, "notes": ["The gradients are for atoms at rest. Vzz is the tensor's principal value of largest size. A coupling is the size of eQVzz/h, for the isotope's tabulated quadrupole moment Q (Stone, IAEA, INDC(NDS)-0833, 2021). A site's number counts its element's sites in the structure's order.", "The gradients are those of the magnetic state, whose order, uneven filling of the orbitals or slight distortion can give a site a gradient or an asymmetry that the structure's symmetry forbids. Where it makes a site's atoms differ, the largest is given. An NQR line leaves out the hyperfine field of that order, which would split it.", "The remaining notes are on the crystal's structure and ground state.", "The gap in r²SCAN+U may be too narrow, but a U on Mo or W can also open a gap in a crystal that is really a metal.", "r²SCAN+U can choose the wrong magnetic order, or give one to a crystal that really has none."], "caution": "Some of these results are doubtful; see the notes after them.", "values": {"sites": {"Ca": {"Vzz_1e21_V_per_m2": 0.99, "asymmetry": 0.73, "isotope": "43Ca", "quadrupole_coupling_size_MHz": 0.977, "highest_NQR_line_MHz": 0.198}, "Mo1": {"Vzz_1e21_V_per_m2": -12.1, "asymmetry": 0.67, "isotope": "95Mo", "quadrupole_coupling_size_MHz": 6.44, "highest_NQR_line_MHz": 1.8}, "Mo2": {"Vzz_1e21_V_per_m2": -2.02, "asymmetry": 0.68, "isotope": "95Mo", "quadrupole_coupling_size_MHz": 1.07, "highest_NQR_line_MHz": 0.299}, "P1": {"Vzz_1e21_V_per_m2": 0.85, "asymmetry": 0.3}, "P2": {"Vzz_1e21_V_per_m2": -2.53, "asymmetry": 0.9}, "O1": {"Vzz_1e21_V_per_m2": -4.63, "asymmetry": 0.36, "Vzz_axis": "at 80° to its shortest bond (to Mo)", "isotope": "17O", "quadrupole_coupling_size_MHz": 2.87, "highest_NQR_line_MHz": 0.839}, "O2": {"Vzz_1e21_V_per_m2": 8.61, "asymmetry": 0.6, "Vzz_axis": "towards a neighbouring P", "isotope": "17O", "quadrupole_coupling_size_MHz": 5.33, "highest_NQR_line_MHz": 1.51}, "O3": {"Vzz_1e21_V_per_m2": 7.81, "asymmetry": 0.74, "Vzz_axis": "towards a neighbouring P", "isotope": "17O", "quadrupole_coupling_size_MHz": 4.84, "highest_NQR_line_MHz": 1.34}, "O4": {"Vzz_1e21_V_per_m2": 8.56, "asymmetry": 0.99, "isotope": "17O", "quadrupole_coupling_size_MHz": 5.3, "highest_NQR_line_MHz": 1.4}, "O5": {"Vzz_1e21_V_per_m2": 9.81, "asymmetry": 0.05, "Vzz_axis": "towards a neighbouring P", "isotope": "17O", "quadrupole_coupling_size_MHz": 6.07, "highest_NQR_line_MHz": 1.82}, "O6": {"Vzz_1e21_V_per_m2": 9.04, "asymmetry": 0.51, "Vzz_axis": "towards a neighbouring P", "isotope": "17O", "quadrupole_coupling_size_MHz": 5.59, "highest_NQR_line_MHz": 1.6}, "O7": {"Vzz_1e21_V_per_m2": 9.08, "asymmetry": 0.53, "Vzz_axis": "towards a neighbouring P", "isotope": "17O", "quadrupole_coupling_size_MHz": 5.62, "highest_NQR_line_MHz": 1.6}}}, "structure": {"cell": {"a": 14.896, "b": 6.663, "c": 7.229}, "sites": [["Ca", "4c", 0.2186, 0.25, 0.0979], ["Mo", "4a", 0, 0, 0], ["Mo", "4c", 0.1229, 0.25, 0.6357], ["P", "4c", 0.3089, 0.25, 0.5977], ["P", "4c", 0.4262, 0.25, 0.1249], ["O", "4c", 0.0634, 0.25, 0.8862], ["O", "4c", 0.2396, 0.25, 0.4371], ["O", "4c", 0.2496, 0.25, 0.7738], ["O", "4c", 0.4799, 0.25, 0.312], ["O", "4c", 0.4914, 0.25, 0.9668], ["O", "8d", 0.1339, 0.5582, 0.0961], ["O", "8d", 0.1375, 0.5685, 0.6238]], "relaxed_in": "r²SCAN+U (U = 2.7 eV on Mo)", "starting_structure": "a calculated one from the Alexandria database"}, "ground_state": {"method": "r²SCAN+U", "program": "dft", "energy_above_hull_meV_per_atom": 0, "magnetic_order": "antiferromagnetic"}, "notes_on_the_results": {"notes": ["By Löwdin's projections, O5's p orbital along the axis of Vzz holds 1.55 electrons, and the two across it 1.79 each on average; O6's p orbital along the axis of Vzz holds 1.55 electrons, and the two across it 1.78 each on average; O7's p orbital along the axis of Vzz holds 1.55 electrons, and the two across it 1.78 each on average. These counts move charge from anions to cations, so they compare only between sites with like neighbours, and to about 0.03 electron. In our tests such counts followed large changes of a gradient, but not always those of about 10%.", "Where the asymmetry is near 1, Vzz's sign and axis say little.", "The remaining notes are on the crystal's structure and ground state.", "In rougher runs, whose k-points may differ, another magnetic order lies only 2.3 meV per Mo above the one that is given, and has a gap in r²SCAN+U that is about 0.4 eV wider.", "A U works against bonds between atoms of Mo or W, and favours moments in their place. In this crystal, atoms of Mo or W have moments, and their polyhedra share edges or faces. Not all such neighbours really bond. But if these do, their moments, their couplings and the gap may be false, and a form with shorter bonds may be more stable. An oxide may also seem much more stable than it is: of 36 with such moments, the U lowered the energy above the hull in 28, and by over 100 meV per atom in 11."]}, "run_times": {"this_property": ["r²SCAN+U single point with electric field gradients (56 atoms, 60 k-points, spin-polarised): 1.9 min on 16 vCPUs (Intel Xeon).", "r²SCAN+U single point (56 atoms, 60 k-points, spin-polarised): 95 s on 16 vCPUs (AMD EPYC).", "Together these used 55 vCPU-minutes."]}}